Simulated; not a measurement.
{"formula": "ZnTaNbO6", "space_group": "P2_12_12", "property": "orbital make-up of the electronic states", "method": {"name": "r²SCAN, with Löwdin's projections of the states", "program": "our DFT code", "known_error": "In our tests on 61 crystals, our DFT code and VASP agreed within 0.05 eV on a centre and 1 point on a share nine times in ten, but another choice of orbitals often changes a share by 10 to 60% of itself, and typically moves a centre by 0.1 eV, or by 0.3 for an early metal's d and 0.7 for a metal's p."}, "notes": ["Our DFT code projects the states on free atoms' orbitals, made orthogonal by Löwdin's method, and our own script averages over energy, so counts and shares are approximate.", "A shell's centre is the mean energy of the middle 80% of its filled states, over all its element's atoms, and its marks are the means around their 10% and 90% points. Its count includes its share of the bonds, so a formally empty shell has one too.", "What a shell has below the lowest energy that is counted, as in the 2s bands of N, O and F, is left out, so its count can be short.", "In our tests against measurement (in arXiv:1505.05245 and arXiv:2007.11150), r²SCAN put the d states of Zn and Cd 1.6 to 3.2 eV too high.", "Energies are from the valence-band top, and states are counted down to −12 eV, or −17 for Zn 3d. A shell may have gaps between its marks, so its centre is a mean and needn't be a level. Weight in a distant band can pull a mark far out, and the centre too.", "The shares of the highest filled and the lowest empty state are means over any states that are degenerate with them. Those within 0.3 eV can differ, since a flatter band nearby can outweigh that state.", "The rest of the states lies in shells that aren't named, such as most elements' outer s, or in no orbital, as between the atoms. Most metals' empty p shells aren't projected on, so their neighbours' counts and shares take in part of that weight.", "These states are calculated without spin–orbit coupling, which would split Ta 5d.", "The remaining notes are on the crystal's structure and ground state.", "In a wide-gap oxide of Ti, V, Nb, Ta, Mo or W, the gap in r²SCAN is typically 0 to 15% below the measured edge of absorption, by our tests."], "values": {"filled_shells": {"Zn 3d": {"electrons_per_atom": 9.9, "centre_eV": -3.82, "lower_mark_eV": -4.9, "upper_mark_eV": -1.6}, "Ta 5d": {"electrons_per_atom": 2.3, "centre_eV": -3.62, "lower_mark_eV": -5.2, "upper_mark_eV": -1.2}, "Nb 4d": {"electrons_per_atom": 2.5, "centre_eV": -3.63, "lower_mark_eV": -5.3, "upper_mark_eV": -1.3}, "O 2p": {"electrons_per_atom": 4.9, "centre_eV": -2.46, "lower_mark_eV": -5.0, "upper_mark_eV": -0.5}}, "shares_within_0.3_eV_of_the_valence_band_top_percent": {"O 2p": 82, "Zn 3d": 13, "Ta 5d": 2, "Nb 4d": 1, "the rest": 2}, "shares_within_0.3_eV_of_the_conduction_band_bottom_percent": {"Nb 4d": 70, "O 2p": 18, "Ta 5d": 5, "the rest": 6}, "shares_of_the_highest_filled_state_percent": {"O 2p": 81, "Zn 3d": 14, "Ta 5d": 1, "Nb 4d": 1, "the rest": 2}, "shares_of_the_lowest_empty_state_percent": {"Nb 4d": 62, "O 2p": 20, "Ta 5d": 9, "the rest": 9}}, "structure": {"cell": {"a": 5.029, "b": 14.191, "c": 5.734}, "sites": [["Zn", "2a", 0, 0, 0.0753], ["Zn", "2b", 0, 0.5, 0.5899], ["Ta", "4c", 0.0059, 0.3392, 0.0727], ["Nb", "4c", 0.0057, 0.1589, 0.566], ["O", "4c", 0.1628, 0.0792, 0.3651], ["O", "4c", 0.1637, 0.4202, 0.8691], ["O", "4c", 0.1652, 0.7437, 0.3739], ["O", "4c", 0.1701, 0.7548, 0.8752], ["O", "4c", 0.1791, 0.096, 0.8525], ["O", "4c", 0.1792, 0.4039, 0.3563]], "relaxed_in": "r²SCAN", "starting_structure": "a guess, made by putting other elements into another crystal's structure, and relaxing or resizing it with learned potentials"}, "ground_state": {"method": "r²SCAN", "program": "our DFT code", "energy_above_hull_meV_per_atom": 0, "magnetic_order": "none"}, "run_times": {"this_property": ["Our DFT code, r²SCAN single point with density of states (36 atoms, 75 k-points, 440-point k-mesh for the density of states): 2.2 min on 16 vCPUs (AMD EPYC)."]}}